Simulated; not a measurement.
{"series": "Permittivity and gap: a (hkl) superlattice of rock-salt MgO and BeO, with 2 and 2 planes of cations in turn, stress-free", "what_changes": "the layers' plane", "about": "These values are gathered from the members' own records, and the series may have further members that aren't given here. A pair of members is compared in the methods that have both. The methods disagree on it if two put it in opposite orders, each by more than any stated margin, and it's otherwise too close to tell if one is within that margin. Signs are counted likewise. A percentage is null where the mean size is within the margin. Agreement between methods doesn't show that they're right.", "quantities": [{"quantity": "the gap, in eV", "methods_and_checks": ["DFT in VASP at 0 K, in small ordered cells, from structures that the learned potential PET-MAD proposed. Each functional has its own relaxations, but for the hybrids and any G₀W₀, which are on the r²SCAN+rVV10 structures. Of the checks against measurements that bear on such cells, HSE06 passed 1 and missed none, as the members' records say. None was of a superlattice."], "members": [{"member": "(001)", "note": "Its own record lists a doubt.", "r²SCAN+rVV10": 6.14, "PBEsol": 5.13, "LDA": 5.59, "HSE06": 7.03, "dielectric-dependent hybrid": 8.18}, {"member": "(110)", "note": "Its own record lists a doubt.", "r²SCAN+rVV10": 5.52, "PBEsol": 4.55, "LDA": 4.87, "HSE06": 6.56, "dielectric-dependent hybrid": 8.03}], "agreement": {"margin": 0.02, "all methods": {"on_each_member's_sign": {"agree": 2, "disagree": 0}, "on_each_pair's_order": {"agree": 1, "disagree": 0}}, "PBEsol against r²SCAN+rVV10": {"on_each_member's_sign": {"agree": 2, "disagree": 0}, "on_each_pair's_order": {"agree": 1, "disagree": 0}, "mean_difference": -0.99, "mean_absolute_difference_as_percent_of_the_mean_size": 17.0, "mean_absolute_difference_in_changes_between_members_as_percent_of_their_mean_size": 6.5}, "LDA against r²SCAN+rVV10": {"on_each_member's_sign": {"agree": 2, "disagree": 0}, "on_each_pair's_order": {"agree": 1, "disagree": 0}, "mean_difference": -0.6, "mean_absolute_difference_as_percent_of_the_mean_size": 10.3, "mean_absolute_difference_in_changes_between_members_as_percent_of_their_mean_size": 16.1}, "HSE06 against r²SCAN+rVV10": {"on_each_member's_sign": {"agree": 2, "disagree": 0}, "on_each_pair's_order": {"agree": 1, "disagree": 0}, "mean_difference": 0.965, "mean_absolute_difference_as_percent_of_the_mean_size": 16.6, "mean_absolute_difference_in_changes_between_members_as_percent_of_their_mean_size": 24.2}, "dielectric-dependent hybrid against r²SCAN+rVV10": {"on_each_member's_sign": {"agree": 2, "disagree": 0}, "on_each_pair's_order": {"agree": 1, "disagree": 0}, "mean_difference": 2.27, "mean_absolute_difference_as_percent_of_the_mean_size": 39.0, "mean_absolute_difference_in_changes_between_members_as_percent_of_their_mean_size": 75.8}}}]}